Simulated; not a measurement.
{"formula": "NH4HPO3F", "space_group": "P-1", "property": "spin–orbit splittings at the band edges", "method": {"name": "r²SCAN with spin–orbit coupling", "program": "dft", "known_error": "In our tests on 11 semiconductors with no atom heavier than tellurium, r²SCAN's split-off energies were typically 5% under the measured ones (in Carrier and Wei, arXiv:cond-mat/0403409), while its gaps are usually too narrow, and its spin splittings have had only one test against measurement (Sakano et al., arXiv:1205.3005)."}, "notes": ["The bands, and so the gap, were made self-consistent with spin–orbit coupling, with no atom moved.", "The crystal has an inversion, which with time reversal keeps every level twofold, so no band's spins are split.", "Coordinates of k are in the reciprocal axes of the conventional cell.", "The remaining notes are on the crystal's structure and ground state.", "In a crystal of molecules, the gap in r²SCAN+rVV10 was typically 35 to 45% narrower than by G₀W₀ in our tests."], "values": {"r²SCAN_gap_without_the_coupling_eV": 6.3, "r²SCAN_gap_with_the_coupling_eV": 6.3, "valence_top_at": "zone-boundary point k = (0, 0.5, 0)", "conduction_bottom_at": "Γ", "valence_spin_splitting_meV": 0, "valence_spin_splitting_coefficient_α_eV_Å": 0, "conduction_spin_splitting_meV": 0, "conduction_spin_splitting_coefficient_α_eV_Å": 0}, "structure": {"cell": {"a": 7.297, "b": 7.416, "c": 7.654, "alpha": 84.87, "beta": 84.75, "gamma": 67}, "sites": [["N", "2i", 0.1999, 0.2921, 0.3908], ["N", "2i", 0.2215, 0.7938, 0.0997], ["H", "2i", 0.0664, 0.3005, 0.4559], ["H", "2i", 0.1248, 0.7678, 0.0255], ["H", "2i", 0.1905, 0.2737, 0.2603], ["H", "2i", 0.1933, 0.9425, 0.0904], ["H", "2i", 0.2003, 0.7493, 0.2294], ["H", "2i", 0.2227, 0.4182, 0.406], ["H", "2i", 0.3142, 0.1725, 0.4404], ["H", "2i", 0.3672, 0.7168, 0.0568], ["H", "2i", 0.3775, 0.5454, 0.7883], ["H", "2i", 0.4861, 0.0998, 0.713], ["P", "2i", 0.253, 0.2623, 0.905], ["P", "2i", 0.2837, 0.7688, 0.5616], ["O", "2i", 0.1352, 0.2049, 0.0537], ["O", "2i", 0.1839, 0.6673, 0.4669], ["O", "2i", 0.3463, 0.4034, 0.9366], ["O", "2i", 0.3932, 0.8762, 0.4527], ["O", "2i", 0.4023, 0.074, 0.8174], ["O", "2i", 0.4211, 0.638, 0.7062], ["F", "2i", 0.1015, 0.3678, 0.7571], ["F", "2i", 0.1101, 0.9269, 0.671]], "relaxed_in": "r²SCAN+rVV10", "starting_structure": "a measured one from the Crystallography Open Database"}, "ground_state": {"method": "r²SCAN+rVV10", "program": "dft", "energy_above_hull_meV_per_atom": 0, "magnetic_order": "none"}, "notes_on_the_results": {"notes": ["Without the coupling, neither edge is a threefold level that lies clear of the other bands, so no split-off energy is given.", "The remaining notes are on the crystal's structure and ground state.", "Its volume ends 6% smaller than in the measured structure from which it began. The calculation leaves out thermal and zero-point expansion."]}, "run_times": {"this_property": ["r²SCAN single point, 2 runs (44 atoms): 8 s (24 k-points) and 17 s (120 k-points) on 16 vCPUs (AMD EPYC).", "r²SCAN single point with band energies, 2 runs (44 atoms, 24 k-points): 13 s (bands at 29 k-points) and 17 s (bands at 125 k-points) on 16 vCPUs (AMD EPYC).", "r²SCAN+SOC single point with band energies (44 atoms, 24 k-points, with a search for the band edges over many further k-points): 23 s on 16 vCPUs (AMD EPYC).", "Together these used 21 vCPU-minutes."]}}